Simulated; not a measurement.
{"material": "amorphous Sb₁₉Ge₇Te₄₄S₃₀", "family": "selector and phase-change alloys", "design": {"base": "Te", "second": "Ge", "second_percent": 7, "third": "S", "third_percent": 30, "fourth": "Sb", "fourth_percent": 19}, "nominal_atomic_percent": {"Ge": 7.0, "S": 30.0, "Sb": 19.0, "Te": 44.0}, "method": "One cell of this glass, which learned potentials quenched from the melt and DFT then relaxed. One cell's values scatter about the glass's. The melts were cooled under a load, which was chosen to bring six trial glasses near their measured densities. So fast a quench leaves more disorder than a real glass has, and the composition may really crystallise or unmix. VASP then calculated the cells in r²SCAN+rVV10 at one k-point, without spin. A cell counts as relaxed if no force is over 0.15 eV/Å. A learned potential proposes how the ions follow a strain or a field, and directions in which it slides are pinned. That can leave one cell's modulus a fifth too high. The moduli are Voigt's averages, an upper bound. Neighbours are counted within 0.4 Å of the sum of their covalent radii but not across four-membered rings, and their means are over the atoms. The mean bond length averages each kind of bond's median. The formation energy is from the elements' crystals and molecules, whose runs had their own cutoff and k-meshes, with no correction. The electrons' responses are plain r²SCAN's. The spectrum is of independent electrons on a finer mesh, with the empty bands raised by HSE06's shift. Tauc's line is fitted where α is 100,000 to 400,000 per cm. The index is at 1550 nm, from that spectrum alone. The index leaves out the defects' absorption, below the Tauc gap or under 0.25 eV in r²SCAN. A nearly gapless cell's index can be a fifth from the others'.", "check_against_measurements": {"summary": "Against measurements on chalcogenide films and glasses, this method's mean error, and its root-mean-square error in a change, were: density 3% low and 4% (32 cases, and 1 with no value); Young's modulus 14% low and 20% (32 cases); index 7% high and 11% (18 cases); dielectric constant κ 4% high and 24% (8 cases, and 2 with no value); Tauc gap 22% low and 29% (27 cases). Over amorphous materials of all sorts, they were 1% high and 2% for 50 bond lengths, and 1% high and 13% for 53 coordination numbers. Between like materials the Tauc gap did no better than predicting no change. There were too few cases to judge dielectric constant κ. No formation energy or thermal conductivity was compared.", "properties": {"density": {"bar": "met", "least_change_taken_as_resolved": "10%"}, "Young's modulus": {"bar": "missed, with an error in a change of 20%, against a bar of 13% and 44% for predicting no change", "least_change_taken_as_resolved": "22%"}, "refractive index": {"bar": "missed, with an error in a change of 11%, against a bar of 3.5% and 22% for predicting no change", "least_change_taken_as_resolved": "13%"}, "mean bond length": {"bar": "missed, with an error in a change of 2.7% among films, against a bar of 2% and 22% for predicting no change", "least_change_taken_as_resolved": "4%"}, "mean coordination number": {"bar": "missed, with an error in a change of 13% (15% among films), against a bar of 10% and 69% for predicting no change", "least_change_taken_as_resolved": "17%"}}, "failed": {"Tauc gap, between like materials": "an error in a change of 29%, against a bar of 9% and 24% for predicting no change"}}, "atoms_in_the_cell": {"Ge": 7, "S": 29, "Sb": 18, "Te": 43}, "density_g_per_cm3": 4.946, "youngs_modulus_gpa": 25.237, "mean_coordination": 2.495, "mean_bond_length_angstrom": 2.631, "formation_energy_ev_per_atom": -0.07, "bulk_modulus_gpa": 18.313, "shear_modulus_gpa": 9.933, "failures": [], "structure_from_the_learned_potential": {"cubic_cell_side_angstrom": 14.441, "positions_angstrom": {"Ge": [[2.519, 2.398, 5.478], [2.722, 6.128, 9.387], [3.599, 6.644, 13.141], [14.439, 7.601, 7.722], [6.752, 9.921, 6.392], [8.842, 10.455, 9.3], [5.988, 4.305, 13.782]], "S": [[4.902, 6.445, 9.413], [10.125, 8.42, 4.248], [0.837, 0.491, 2.66], [10.584, 6.535, 11.36], [12.251, 11.271, 4.874], [9.949, 11.973, 13.256], [13.002, 2.301, 4.81], [10.012, 6.973, 7.392], [8.907, 10.475, 7.072], [6.096, 2.211, 0.103], [3.899, 2.348, 3.687], [8.261, 12.469, 10.189], [6.83, 10.89, 4.452], [6.292, 5.606, 1.123], [4.21, 14.14, 1.613], [4.979, 11.728, 11.146], [12.655, 5.551, 14.345], [4.263, 6.428, 4.078], [2.71, 6.944, 0.723], [6.806, 13.461, 13.739], [6.299, 7.772, 6.544], [3.888, 4.43, 12.989], [5.527, 11.039, 7.865], [2.131, 7.07, 7.398], [11.543, 10.668, 1.565], [7.552, 8.861, 10.095], [13.334, 6.186, 8.996], [10.923, 10.05, 9.927], [13.384, 7.464, 5.737]], "Sb": [[0.305, 3.957, 5.378], [7.572, 11.502, 12.552], [13.394, 2.095, 2.39], [11.693, 5.244, 7.247], [6.71, 6.837, 4.299], [2.713, 1.665, 1.575], [2.993, 13.088, 10.149], [12.96, 6.398, 12.041], [11.282, 8.849, 6.405], [10.688, 13.262, 11.319], [10.142, 8.857, 12.044], [5.05, 9.547, 9.923], [12.228, 7.766, 0.983], [4.281, 13.209, 13.727], [13.163, 12.089, 2.735], [3.847, 5.147, 2.029], [7.291, 2.779, 2.184], [9.695, 10.658, 3.301]], "Te": [[0.486, 1.377, 12.538], [1.74, 10.004, 5.161], [3.607, 9.987, 14.308], [3.752, 0.979, 11.966], [9.789, 3.291, 0.962], [9.727, 14.167, 4.874], [9.923, 1.369, 12.315], [7.639, 13.58, 6.804], [2.461, 14.304, 6.372], [4.044, 3.81, 7.015], [5.846, 0.395, 5.164], [5.655, 8.233, 12.946], [0.769, 4.734, 2.774], [0.957, 11.724, 11.806], [11.237, 14.004, 7.523], [0.723, 0.115, 8.52], [12.343, 0.394, 13.403], [9.762, 3.649, 5.117], [2.114, 3.594, 9.124], [14.012, 3.617, 10.996], [14.294, 9.898, 8.94], [2.436, 10.68, 8.285], [0.905, 10.2, 0.95], [7.132, 4.37, 5.672], [10.111, 5.299, 2.88], [8.019, 9.526, 1.219], [3.067, 11.847, 3.665], [4.995, 10.247, 2.43], [7.629, 4.927, 11.883], [4.721, 0.45, 8.273], [13.509, 12.775, 6.457], [12.797, 9.237, 13.012], [5.969, 4.074, 9.873], [6.786, 1.229, 10.25], [11.409, 14.346, 2.346], [7.516, 14.378, 2.845], [9.444, 7.329, 0.362], [1.789, 7.465, 11.446], [12.611, 2.033, 9.007], [0.684, 8.474, 2.994], [0.875, 13.253, 14.073], [10.417, 3.792, 9.355], [8.671, 1.488, 8.121]]}}, "structure_relaxed_by_dft": {"cubic_cell_side_angstrom": 14.519, "positions_angstrom": {"Ge": [[2.582, 2.344, 5.423], [2.791, 6.116, 9.384], [3.502, 6.679, 13.162], [14.504, 7.439, 7.772], [6.83, 10.116, 6.476], [8.91, 10.56, 9.339], [5.887, 4.346, 13.906]], "S": [[4.979, 6.441, 9.346], [10.168, 8.507, 4.296], [0.89, 0.589, 2.846], [10.607, 6.658, 11.391], [12.291, 11.361, 4.901], [9.759, 11.954, 13.384], [12.986, 2.32, 4.808], [10.126, 6.976, 7.525], [8.996, 10.653, 7.118], [6.064, 2.237, 0.078], [3.906, 2.588, 3.569], [8.265, 12.58, 10.249], [6.88, 11.298, 4.63], [6.191, 5.644, 1.196], [4.136, 14.216, 1.607], [4.827, 11.608, 11.219], [12.605, 5.595, 14.475], [4.186, 6.6, 4.1], [2.602, 7.119, 0.645], [6.628, 13.669, 13.56], [6.322, 7.981, 6.489], [3.768, 4.446, 13.125], [5.566, 11.173, 7.954], [2.116, 6.968, 7.365], [11.534, 10.806, 1.502], [7.629, 8.953, 10.102], [13.474, 5.97, 9.066], [10.98, 10.222, 10.068], [13.419, 7.369, 5.793]], "Sb": [[0.281, 3.863, 5.506], [7.337, 11.556, 12.609], [13.537, 2.165, 2.417], [11.741, 5.163, 7.343], [6.647, 7.016, 4.221], [2.692, 1.674, 1.57], [2.801, 12.927, 10.134], [12.938, 6.46, 12.182], [11.398, 8.821, 6.458], [10.55, 13.164, 11.439], [10.111, 8.956, 12.143], [5.03, 9.547, 9.846], [11.991, 7.74, 1.049], [4.167, 13.23, 13.839], [13.378, 11.851, 2.777], [3.744, 5.296, 2.089], [7.352, 2.821, 2.137], [9.892, 10.812, 3.389]], "Te": [[0.673, 1.304, 12.912], [1.66, 9.902, 4.984], [4.692, 10.063, 14.283], [3.389, 0.915, 12.026], [9.809, 3.502, 0.906], [9.908, 14.356, 5.117], [9.988, 1.234, 12.6], [7.449, 13.903, 6.87], [2.97, 14.302, 6.39], [4.026, 3.913, 6.92], [5.977, 0.643, 4.878], [5.785, 7.964, 12.792], [0.673, 4.914, 2.982], [0.565, 11.785, 11.683], [11.45, 14.107, 7.557], [0.911, 0.096, 8.283], [12.239, 0.21, 13.91], [9.653, 3.745, 5.104], [2.267, 3.558, 9.116], [14.403, 3.421, 11.333], [14.329, 9.772, 8.913], [2.387, 10.568, 8.231], [1.743, 9.947, 0.589], [7.011, 4.524, 5.565], [9.968, 5.471, 2.887], [8.084, 9.784, 1.302], [3.094, 11.781, 3.687], [5.388, 10.373, 2.742], [7.555, 5.043, 12.027], [5.071, 0.39, 8.52], [13.774, 12.892, 6.49], [12.805, 9.228, 13.171], [6.078, 4.11, 9.911], [7.223, 1.389, 10.372], [11.533, 14.462, 2.183], [7.697, 14.507, 2.786], [9.225, 7.411, 0.337], [1.807, 7.567, 11.373], [12.928, 2.036, 9.193], [0.08, 9.054, 2.743], [0.806, 12.583, 14.32], [10.694, 3.678, 9.617], [8.878, 1.564, 8.104]]}}, "run_times": ["melt and quench on a learned NEP in LAMMPS, and an anneal on PET-MAD-S 1.6, 6 runs (97 to 103 atoms): 1,290 to 1,714 s each on 4 vCPUs (AMD EPYC).", "r²SCAN+rVV10 relaxation in VASP, 6 runs (97 to 103 atoms): 797 to 7,176 s each on 16 vCPUs (AMD EPYC, Intel Xeon).", "r²SCAN response to a field in VASP, with no result, 2 runs: 61 to 247 s each on 16 vCPUs (AMD EPYC, Intel Xeon).", "r²SCAN+rVV10 elastic constants in VASP, 6 runs (97 to 103 atoms): 979 to 2,709 s each on 16 vCPUs (AMD EPYC, Intel Xeon).", "HSE06 levels in VASP, 4 runs (97 to 103 atoms): 198 to 347 s each on 16 vCPUs (AMD EPYC).", "r²SCAN optical spectrum in VASP, 4 runs (97 to 103 atoms): 805 to 2,254 s each on 16 vCPUs (AMD EPYC).", "r²SCAN response to a field in VASP, 2 runs (97 to 103 atoms): 3,094 to 4,982 s each on 16 vCPUs (AMD EPYC).", "r²SCAN+rVV10 force constants in VASP, 2 runs (97 to 103 atoms): 573 to 762 s each on 16 vCPUs (Intel Xeon)."]}